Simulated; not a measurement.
{"formula": "C16H16CdO10S", "space_group": "C2", "property": "refractive index and optical absorption", "method": {"name": "r²SCAN+rVV10 by independent particles, moved to HSE06's gap, without excitons, local fields, phonons or spin–orbit coupling", "program": "dft", "known_error": "In our tests on 54 crystals with direct gaps over 1.2 eV, it missed the refractive index measured below the gap by 3% on average, while Abbe numbers were about a quarter too high, and absorption near the edge was often only half the measured."}, "notes": ["Local fields would lower the index and the absorption most for light polarised perpendicular to its chains.", "Coordinates of k are in the reciprocal axes of the conventional cell.", "The remaining notes are on the crystal's structure and ground state.", "The gap in r²SCAN+rVV10 is typically 20 to 30% too narrow, by our tests."], "values": {"refractive_index_at_long_wavelengths": 1.75, "electronic_permittivity": 3.05, "refractive_index_at_589_nm": 1.79, "refractive_index_at_589_nm_by_polarisation": {"at 10° from c": 1.75, "along b": 1.75, "at 11° from a": 1.86}, "birefringence_at_long_wavelengths": 0.11, "birefringence_at_589_nm": 0.114, "abbe_number": 25, "onset_of_direct_absorption_at_1_per_μm_eV": 4.6, "onset_above_band_gap_eV": 0.0, "onset_of_direct_absorption_at_10_per_μm_eV": 4.6, "direct_absorption_at_589_nm_per_μm": 0, "efficiency_of_an_ideal_solar_cell_0.5_μm_thick_by_direct_absorption_percent": 0.0}, "structure": {"cell": {"a": 11.916, "b": 5.271, "c": 14.355, "beta": 111.28}, "sites": [["Cd", "2a", 0, -0.0322, 0], ["H", "4c", 0.0182, 0.5575, 0.8891], ["H", "4c", 0.0594, 0.593, 0.3642], ["H", "4c", 0.0604, 0.2828, 0.7586], ["H", "4c", 0.1528, 0.6731, 0.9273], ["H", "4c", 0.1275, 0.9809, 0.3099], ["H", "4c", 0.1662, 0.922, 0.7832], ["H", "4c", 0.2121, 0.106, 0.8942], ["H", "4c", 0.25, 0.791, 0.5644], ["C", "4c", 0.0355, 0.5706, 0.6484], ["C", "4c", 0.0887, 0.7137, 0.5942], ["C", "4c", 0.1034, 0.3941, 0.7177], ["C", "4c", 0.1676, 0.3091, 0.1079], ["C", "4c", 0.2101, 0.6825, 0.6085], ["C", "4c", 0.2248, 0.3619, 0.7315], ["C", "4c", 0.2218, 1.0086, 0.322], ["C", "4c", 0.2437, 0.0139, 0.8398], ["O", "4c", 0.0655, 0.2975, 0.1151], ["O", "4c", 0.0666, 0.7128, 0.9105], ["O", "4c", 0.0809, 0.0595, 0.4639], ["O", "4c", 0.2003, 0.1497, 0.057], ["O", "4c", 0.2013, 0.6906, 0.2043], ["S", "2b", 0, 0.922, 0.5]], "relaxed_in": "r²SCAN+rVV10", "starting_structure": "a measured one from the Crystallography Open Database"}, "ground_state": {"method": "r²SCAN+rVV10", "program": "dft", "energy_above_hull_meV_per_atom": 216, "magnetic_order": "none"}, "notes_on_the_results": {"notes": ["Every transition is moved up by 0.78 eV, which makes the least direct gap 4.60 eV, as in HSE06. That is also its band gap.", "The transition across r²SCAN+rVV10's least direct gap, at a point near k = (0, 0.46, 0), is allowed: its Kane energy 2|p|²/m is 1.02 eV, as a mean over polarisations.", "Some polarisation reaches 1 per μm at 4.60 eV, and at 4.92 eV all of them do, a spread of 0.32 eV. The first polarisation lies at 33° from c and the last at 26° from a, 76° apart.", "Up to 12 eV, the mean ε₂, smoothed, has peaks of 2.2 at 4.8 eV, 3.2 at 5.8 eV, 2.1 at 6.6 eV and 2.2 at 7.7 eV.", "The onsets share the error of HSE06's gap. In our tests on crystals other than halides to which it gave 4 to 6 eV, HSE06 missed 14 measured band gaps by 0.4 eV on average, nearly always too narrow, and 28 edges of absorption by as much, either way.", "The remaining notes are on the crystal's structure and ground state.", "Its volume ends 5% smaller than in the measured structure from which it began. The calculation leaves out thermal and zero-point expansion."]}, "run_times": {"this_property": ["HSE06 single point with band energies (44 atoms, 15 k-points, bands at 7 k-points): 80 s on 16 vCPUs (AMD EPYC).", "r²SCAN+rVV10 single point with independent-particle optics, 2 runs (44 atoms, 48 k-points): 33 s (1 k-point for the optics, 66 empty bands) and 3.8 min (104 empty bands) on 16 vCPUs (AMD EPYC).", "Together these used 90 vCPU-minutes."]}}